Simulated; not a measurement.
{"formula": "Zr4NbRu5", "space_group": "P4/mmm", "property": "relaxed structure and formation energy", "method": {"name": "r²SCAN", "program": "dft", "known_error": "On alloys and other crystals with few anions or none in our tests, it missed measured formation enthalpies by 0.05 eV per atom and volumes by 1.5% on average. Its competing phases and elements may have used any of our builds. Put on one zero, their energies agreed within 0.13 meV per atom in nine of ten, but about one magnetic run in fifty ended in another state."}, "notes": ["A learned potential took the relaxation's first steps, and DFT finished it. No distortion of lower symmetry was looked for, except any that an order of spins or orbitals brings, so the crystal may be unstable against one.", "The hull is built from a list of measured and predicted phases of these elements, in the same method. Most of those were relaxed by a learned potential and then loosely by DFT, which in a few left the potential's cell as it was.", "In our tests the cohesive energies of 22 transition metals missed by 0.4 eV per atom on average, and a compound carries its elements' errors in proportion.", "The states at the Fermi level are averaged over about 0.1 eV.", "A label such as Zr1 counts that element's sites, in the structure's order.", "The formation energy is relative to ω-Zr (lower in r²SCAN than its usual form), bcc Nb and hcp Ru.", "Our list of phases has no other structure of this formula, so none was compared."], "caution": "Some of these results are doubtful; see the notes after them.", "values": {"formation_energy_eV_per_atom": -0.615, "energy_above_hull_meV_per_atom": 23, "cohesive_energy_eV_per_atom": 6.68, "band_gap_eV": 0.0, "states_at_fermi_level_per_eV_per_atom": 0.4, "unenhanced_sommerfeld_coefficient_mJ_per_K2_per_mol_of_atoms": 0.95, "density_g_per_cm3": 9.43, "volume_Å3_per_atom": 16.96, "magnetic_order": "ferromagnetic", "kind_of_order_is_decided_in_this_method": false, "net_moment_μB_per_formula_unit": 0.18, "dimensions_of_bonding": 3, "is_polar": false, "nearest_neighbours_Å": {"Nb–Ru": 2.76, "Zr–Ru": 2.8}, "neighbours": {"Zr1": "8 Ru (4 at 2.80 and 4 at 2.83 Å), 1 Nb at 3.19 Å and 5 Zr (4 at 3.24 and 1 at 3.26 Å)", "Zr2": "8 Ru (4 at 2.81 and 4 at 2.82 Å) and 6 Zr (4 at 3.24 and 2 at 3.26 Å)", "Nb": "8 Ru at 2.76 Å, 2 Zr at 3.19 Å and 4 Nb at 3.24 Å", "Ru1": "8 Zr at 2.81 Å and 6 Ru (4 at 3.24 and 2 at 3.27 Å)", "Ru2": "4 Nb at 2.76 Å, 4 Zr at 2.83 Å and 6 Ru (1 at 3.07, 4 at 3.24 and 1 at 3.28 Å)", "Ru3": "8 Zr (4 at 2.80 and 4 at 2.82 Å) and 6 Ru (4 at 3.24, 1 at 3.27 and 1 at 3.28 Å)"}, "lowest_mixture_of_other_formulas": [{"formula": "ZrRu", "space_group": "Pm-3m", "share_of_atoms": 0.8, "formation_energy_eV_per_atom": -0.72, "structure_is_from": "the Materials Project"}, {"formula": "NbRu", "space_group": "Immm", "share_of_atoms": 0.2, "formation_energy_eV_per_atom": -0.309, "structure_is_by_analogy": true}], "energy_above_that_mixture_meV_per_atom": 23}, "structure": {"cell": {"a": 3.238, "c": 16.173}, "sites": [["Zr", "2g", 0, 0, 0.1975], ["Zr", "2g", 0, 0, 0.3991], ["Nb", "1a", 0, 0, 0], ["Ru", "1d", 0.5, 0.5, 0.5], ["Ru", "2h", 0.5, 0.5, 0.0949], ["Ru", "2h", 0.5, 0.5, 0.2976]], "relaxed_in": "r²SCAN", "before_relaxation": {"source": "a calculated one from the Alexandria database", "space_group": "P4/mmm", "cell": {"a": 3.259, "c": 16.253}, "sites": [["Zr", "2g", 0, 0, 0.1971], ["Zr", "2g", 0, 0, 0.3989], ["Nb", "1a", 0, 0, 0], ["Ru", "1d", 0.5, 0.5, 0.5], ["Ru", "2h", 0.5, 0.5, 0.0944], ["Ru", "2h", 0.5, 0.5, 0.2975]]}}, "notes_on_the_results": {"notes": ["The magnetic order is undecided, since the lowest states are too close to rank with confidence. DFT often gives a metal weak moments that the real one lacks, so this one's may not be real."]}, "run_times": {"relaxation_and_ground_state": ["The learned potential PET-MAD, first guess at the structure, which DFT may not use (10 atoms): 13 s on 4 vCPUs (AMD EPYC).", "r²SCAN single point, 7 runs (10 atoms): from 13 s (256 k-points, light settings) to 40 s (484 k-points, spin-polarised) on 4 vCPUs (AMD EPYC), summing to 3.0 min.", "r²SCAN single point, 4 runs (20 atoms, 128 k-points, spin-polarised, light settings): 13 to 23 s each on 16 vCPUs, summing to 67 s.", "r²SCAN relaxation (10 atoms, 256 k-points, spin-polarised, 6 steps): 27 s on 16 vCPUs (AMD EPYC).", "r²SCAN single point with band energies (10 atoms, 484 k-points, bands at 141 k-points, spin-polarised): 22 s on 16 vCPUs (AMD EPYC).", "Together these used 44 vCPU-minutes."]}}